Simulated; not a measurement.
{"formula": "LaMnAl4", "space_group": "Pmma", "property": "orbital make-up of the electronic states", "method": {"name": "r²SCAN, with Löwdin's projections of the states", "program": "our DFT code", "known_error": "In our tests on 61 crystals, our DFT code and VASP agreed within 0.05 eV on a centre and 1 point on a share nine times in ten, but another choice of orbitals often changes a share by 10 to 60% of itself, and typically moves a centre by 0.1 eV, or by 0.3 for an early metal's d and 0.7 for a metal's p."}, "notes": ["Our DFT code projects the states on free atoms' orbitals, made orthogonal by Löwdin's method, and our own script averages over energy, so counts and shares are approximate.", "A shell's centre is the mean energy of the middle 80% of its filled states, over all its element's atoms, and its marks are the means around their 10% and 90% points. Its count includes its share of the bonds, so a formally empty shell has one too.", "Energies are from the Fermi level, and states are counted down to −12 eV, or −17 for La 5d and Al 3p. A shell may have gaps between its marks, so its centre is a mean and needn't be a level. Weight in a distant band can pull a mark far out, and the centre too.", "Densities of states are of both spins, and are converged to about 5%, except beside narrow peaks and in dips. Those at the Fermi level are averaged over about 0.1 eV, so beside a steep edge they take in its tail.", "The rest of the states lies in shells that aren't named, such as most elements' outer s, or in no orbital, as between the atoms. Most metals' empty p shells aren't projected on, so their neighbours' counts and shares take in part of that weight.", "The d shell of La is wide enough to take in part of the neighbours' states, so its weight in the filled states and at the Fermi level can be too high.", "The f shell of La is empty in the free atom, so its count is mixed in from other states, and its weight in the filled states and at the Fermi level depends much on the projection.", "The remaining notes are on the crystal's structure and ground state.", "r²SCAN can give a metal moments that are too large, or that the real one lacks, and can choose the wrong order."], "values": {"filled_shells": {"La 5d": {"electrons_per_atom": 2.4, "centre_eV": -2.39, "lower_mark_eV": -5.6, "upper_mark_eV": -0.6}, "La 4f": {"electrons_per_atom": 0.2, "centre_eV": -1.37, "lower_mark_eV": -3.7, "upper_mark_eV": -0.3}, "Mn 3d": {"electrons_per_atom": 6.0, "centre_eV": -2.25, "lower_mark_eV": -3.9, "upper_mark_eV": -0.6}, "Al 3p": {"electrons_per_atom": 2.1, "centre_eV": -3.23, "lower_mark_eV": -7.4, "upper_mark_eV": -0.8}}, "states_at_the_fermi_level_per_eV_per_atom": 0.28, "mean_states_per_eV_per_atom_in_ranges_from_the_fermi_level": {"−1.5 to 0 eV": 0.54, "−0.3 to 0 eV": 0.29, "0 to 0.3 eV": 0.34, "0 to 1.5 eV": 0.58}, "shares_at_the_fermi_level_percent": {"Al 3p": 32, "Mn 3d": 30, "La 5d": 20, "La 4f": 4, "the rest": 15}, "states_at_the_fermi_level_per_eV_per_atom_of_its_element": {"La 5d": 0.32, "La 4f": 0.062, "Mn 3d": 0.49, "Al 3p": 0.13}}, "structure": {"cell": {"a": 7.817, "b": 4.123, "c": 7.034}, "sites": [["La", "2e", 0.25, 0, 0.3811], ["Mn", "2e", 0.25, 0, 0.8015], ["Al", "2a", 0, 0, 0], ["Al", "2f", 0.25, 0.5, 0.0401], ["Al", "4j", 0.0639, 0.5, 0.7041]], "relaxed_in": "r²SCAN", "starting_structure": "a calculated one from the Alexandria database"}, "ground_state": {"method": "r²SCAN", "program": "our DFT code", "energy_above_hull_meV_per_atom": 63, "magnetic_order": "antiferromagnetic"}, "notes_on_the_results": {"notes": ["Within 1.5 eV of the Fermi level the density of states, per eV and atom and averaged over about 0.1 eV, is highest (0.86) at +1.40 eV. Within 1.5 eV of the Fermi level it is lowest (0.26) at −0.05 eV."]}, "run_times": {"this_property": ["Our DFT code, r²SCAN single point with density of states (12 atoms, 225 k-points, 1,440-point k-mesh for the density of states, spin-polarised): 86 s on 16 vCPUs (AMD EPYC)."]}}